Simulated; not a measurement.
{"formula": "CaSiF6", "space_group": "R-3", "property": "lattice thermal conductivity", "of": {"temperature_K": 300}, "method": {"name": "the phonons' Boltzmann equation with three-phonon, four-phonon and isotope scattering, and wave-like tunnelling between branches, on forces from r²SCAN", "program": "The DFT code, phono3py 4.13 and FourPhonon 1.3, with our own scripts for the force constants", "known_error": "In our tests near 300 K, some in PBEsol, crystals that were too anharmonic for this method or had imaginary modes came out at 0.3 to 4 times the measured value."}, "notes": ["The crystal is taken as perfectly ordered, and any mixing of its elements on one kind of site, as in a solid solution, would usually lower the conductivity, and greatly if their masses differ widely.", "Wavevectors q are in the reciprocal axes of the conventional cell.", "The remaining notes are on the crystal's structure and ground state.", "The gap of a halide in r²SCAN is typically 25 to 35% too narrow, by our tests."], "caution": "Some of these results are doubtful; see the notes after them.", "values": {"conductivity_W_per_m_K": null}, "structure": {"cell": {"a": 5.217, "c": 13.742}, "sites": [["Ca", "3a", 0, 0, 0], ["Si", "3b", 0, 0, 0.5], ["F", "18f", 0.0322, 0.2793, 0.5712]], "relaxed_in": "r²SCAN", "starting_structure": "a guess, made by putting other elements into another crystal's structure, and relaxing or resizing it with learned potentials"}, "ground_state": {"method": "r²SCAN", "program": "dft", "energy_above_hull_meV_per_atom": 0, "magnetic_order": "none"}, "notes_on_the_results": {"notes": ["The conductivity isn't settled, since at 300 K the calculated widths of its phonons are on average 8.2% of their frequencies, and we trust this perturbation theory only up to 8%. Without four-phonon scattering, whose calculated rates are unsure once they are so high, the mean width would be 2.5%. The fitted force constants give no imaginary phonon.", "The solution itself came to 1.35 W/(m K), as a mean over directions. That and the figures below may be far off, and count as no values. In our tests, crystals that were too anharmonic mostly came out at 0.4 to 0.9 times their measured conductivities, but CuI at 4 times. The force constants were fitted to the forces in 170 randomly displaced supercells, with Born charges found by perturbation theory with r²SCAN.", "By direction, the solution came to 1.21 W/(m K) in the plane of a and b, and 1.62 along c.", "The heat capacity is 2.33 MJ/(m³ K). In displacements as large as classical thermal motion's, the cubic forces are 15% of the harmonic ones. The strongest bonds set that figure, which says little of a loosely held atom. Over all the modes, most of which carry little heat, the phonons' widths are on average 8.2% of their frequencies, and would be 2.5% without four-phonon scattering. Four-phonon collisions make 43% of the scattering of those that carry the heat.", "Half of the heat is carried by phonons below 46 cm⁻¹, and nine tenths below 307, in a spectrum that reaches 837 and whose widest gap runs from 551 to 685. Half is carried by free paths of over 3.6 nm, in modes that hold 1.4% of the heat capacity. Half is carried by phonons that are faster than 2.5 km/s, and half by those that live longer than 1.6 ps. These medians follow whichever modes still carry the heat, so more scattering can raise them.", "By frequency, in steps of 100 cm⁻¹ from zero, the shares of the heat are 60, 10, 19, 3, 2 and 3%, with 4% above 600. By branch, counted from the lowest at each wavevector, the first 6 carry 24, 30, 5, 5, 5 and 2%, and the other 18 together 29%.", "These are the 8 modes with the largest shares of the heat on this mesh of 1,089 wavevectors, each with its number of equivalent wavevectors, its frequency, speed and lifetime, and their joint share: branch 2 at q = (1/11, 0, 0), ×6, 21 cm⁻¹, 4.2 km/s, 14 ps, 8.1%; branch 2 at q = (0, 1/11, 1/3), ×6, 27 cm⁻¹, 3.9 km/s, 12 ps, 6.2%; branch 1 at q = (1/11, 0, 0), ×6, 13 cm⁻¹, 3.1 km/s, 18 ps, 5.9%; branch 1 at q = (1/11, 1/11, 0), ×6, 20 cm⁻¹, 2.5 km/s, 14 ps, 2.3%; branch 2 at q = (1/11, 1/11, 1/3), ×6, 30 cm⁻¹, 3.4 km/s, 7.0 ps, 2.2%; branch 2 at q = (1/11, 0, 1/3), ×6, 39 cm⁻¹, 4.2 km/s, 3.2 ps, 2.0%; branch 1 at q = (0, 1/11, 1/3), ×6, 19 cm⁻¹, 2.5 km/s, 7.3 ps, 1.6%; branch 2 at q = (0, 2/11, 1/3), ×6, 28 cm⁻¹, 2.5 km/s, 9.2 ps, 1.5%. The modes nearest Γ also stand for the longer waves that the mesh misses, so their shares, and those of the lowest frequencies, depend on the mesh. The four-phonon rates are sampled at random, so the lifetime and share of a mode that is scattered mostly that way can be far off.", "It would be 92% higher without four-phonon scattering, the same with one isotope of each element, and the same by relaxation times. The rise without four-phonon scattering is more than those collisions' share suggests, partly since it rests on modes with little other scattering, which are sampled coarsely. Tunnelling between modes gives 26% of it, or 0.35 W/(m K), which is left out of the shares of the heat above. Our own correction for the longest sound waves, which phono3py's mesh samples poorly, gives 9% of the conductivity. In grains of 100 nm, whose walls scatter every phonon, it is 1.22 W/(m K), or 90% as much. That includes 0.35 W/(m K) of tunnelling, which was calculated again with the walls' scattering added to the modes' widths. Of the heat in those grains, tunnelling aside, half is carried below 59 cm⁻¹ and nine tenths below 387, and the lowest three branches carry 53%. With tunnelling, the conductivity within such a grain is 1.11 W/(m K) along a, 1.11 along b and 1.43 along c. Tunnelling isn't calculated again for the mean values without four-phonon scattering and with one isotope of each element, but is held at 0.35 W/(m K).", "By the fitted force constants, the lowest optical mode at Γ is 93 cm⁻¹, with 100% of its kinetic energy on F; and the lowest mode of the waves that double the cell, at q = (0, 1/2, 1), is 48 cm⁻¹, moving the atoms mostly perpendicular to c, with 61% of its kinetic energy on F, 22% on Ca and 17% on Si. A mode can be low because its atoms are heavy, so these shares needn't show which atom is held most loosely.", "At 300 K its phonons are strongly damped. Heat then also shifts their frequencies, which is left out, and can change the value by a third or more.", "A separate calculation of its harmonic spectrum, by frozen waves, found no imaginary mode at its own wavevectors."]}, "run_times": {"this_property": ["Drawing of randomly displaced supercells: 2 s on 4 vCPUs (AMD EPYC).", "r²SCAN single point, 174 runs: from 6 s (24 atoms, 12 k-points) to 19 s (40 atoms, 9 k-points) on 4 vCPUs (AMD EPYC), summing to 36 min.", "r²SCAN DFPT permittivity and Born charges with their ground state (8 atoms, 98 k-points, further k-points of its own for the field's response): 6 s on 16 vCPUs (AMD EPYC).", "phono3py and FourPhonon, phonon Boltzmann transport with three-phonon scattering and randomly sampled four-phonon processes, after a fit of force constants to given forces (8 atoms, 1,089 three-phonon q-points): 3.6 min on 16 vCPUs (AMD EPYC).", "Together these used 3.4 vCPU-hours."]}}